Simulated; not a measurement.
{"formula": "BaSr4Au2O8", "space_group": "I4/mmm", "property": "point defect", "of": {"defect": "Au on Ba's site"}, "method": {"name": "r²SCAN supercell at one k-point, searched from several starting structures in PBEsol, corrected for its size, and set against HSE06's band edges", "program": "VASP 6.6.1, with our DFT code for the band edges and the permittivity, and pydefect 0.10.1 for the correction"}, "notes": ["Charges from +3 to −3 were calculated, in a supercell of 60 atoms whose images lie 10.7 Å apart. There, at one mean-value k-point, away from Γ, VASP relaxed 21 defect structures with PBEsol, and then, with r²SCAN, the best at each charge that the defect held. A relaxation stops, often at its first step in the second functional, once it is predicted to gain under 4 meV more in the first or 8 meV in the second, and that gain is counted. One that runs out of steps may have up to 50 meV left. The size correction (after Kumagai and Oba) uses a static permittivity of 12.4 to 13.4 by axis.", "Where Au has a partly filled d or f shell, its levels are less sure, since r²SCAN misplaces such a shell.", "O₂ is taken as no richer than at 1000 K and 1 bar, and all else is at 0 K.", "The remaining notes are on the crystal's structure and ground state.", "In our tests on compounds of Rh, Ir, Pd, Pt or Au with oxygen or a halogen, the gap in r²SCAN was typically 30 to 50% narrower than HSE06's, which may itself be too wide."], "caution": "Some of these results are doubtful; see the notes after them.", "structure": {"cell": {"a": 8.434, "c": 6.584}, "sites": [["Ba", "2a", 0, 0, 0], ["Sr", "8h", 0.2784, 0.2784, 0], ["Au", "4d", 0, 0.5, 0.25], ["O", "16n", 0, 0.2603, 0.2432]], "relaxed_in": "r²SCAN", "starting_structure": "a calculated one, made by putting other elements into a structure from the Materials Project or the Crystallography Open Database and relaxing it with the learned potential PET-OMat"}, "values": {"host_band_gap_eV": 3.02, "stable_charges": [1, 0, -1], "further_charges_may_be_stable": true, "transition_levels": [{"charges": "+1/0", "above_valence_band_eV": 1.36, "below_conduction_band_eV": 1.65}, {"charges": "0/-1", "above_valence_band_eV": 1.46, "below_conduction_band_eV": 1.56}], "formation_energy_with_fermi_level_at_valence_band_top_eV": {"+1": 1.13, "0": 2.49, "-1": 3.95}, "formation_energy_with_fermi_level_in_mid_gap_eV": 2.44, "growth_for_these_energies": {"favours_the_defect": "most", "chemical_potentials_from_elements_at_0_K_eV": {"Au": 0.0, "Ba": -4.66}, "in_equilibrium_with": ["elemental Au", "O₂ gas at 1000 K and 1 bar", "solid SrO from the Materials Project"]}, "opposite_growth": {"chemical_potentials_from_elements_at_0_K_eV": {"Au": -0.01, "Ba": -4.64}, "in_equilibrium_with": ["O₂ gas at 1000 K and 1 bar", "solid SrO from the Materials Project", "solid Ba₂AuO₃ (structure by analogy)"], "adds_to_formation_energy_eV": 0.02}, "unpaired_electrons": {"+1": 0, "0": 1, "-1": 0}, "capture_of_a_carrier": {"charge_before": 0, "captures": "electron", "zero_phonon_line_eV": 1.56, "relaxation_energy_eV": 0.49, "mean_phonon_energy_meV": 56, "huang_rhys_factor": 8.7, "classical_barrier_to_nonradiative_capture_eV": 0.6, "emission_peak_if_radiative_eV": 1.08, "emission_width_at_300_K_eV": 0.43}}, "ground_state": {"method": "r²SCAN", "program": "our DFT code", "energy_above_hull_meV_per_atom": 0, "magnetic_order": "none"}, "notes_on_the_results": {"notes": ["Aligned by the mean electrostatic potential, HSE06's valence-band top lies 0.87 eV below r²SCAN's, and its conduction-band bottom 0.40 eV above r²SCAN's, whose gap is 1.74 eV with the supercell's settings. These values leave out spin–orbit coupling, which narrows the ground state's gap by 0.04 eV. Unless it is said below, a deep level stays put while those edges move, so its depth changes by that edge's shift.", "It isn't clear whether one of its orbitals shifts with a band edge from r²SCAN to HSE06, which leaves its level (−1/−2) unsettled.", "At a charge of +1, it has 4 O at 2.05 Å, where Ba had 8 O at 2.72 Å (of which 4 O are now 3.85 Å away), and lies 1.6 Å off the site, and one Sr atom has moved 1.1 Å away from the defect's site. At a charge of 0, with one unpaired electron and 39% of the atoms' spin on one Au, it has 4 O at 2.13 Å, where Ba had 8 O at 2.72 Å (of which 4 O are now 3.74 Å away), and lies 1.4 Å off the site. At a charge of −1, it has 4 O at 2.21 Å, where Ba had 8 O at 2.72 Å (of which 4 O are now 3.73 Å away), and lies 1.4 Å off the site. At a charge of −2, with one unpaired electron, it has 4 O at 2.21 Å, where Ba had 8 O at 2.72 Å (of which 4 O are now 3.80 Å away), and lies 1.4 Å off the site.", "At a charge of 0 the defect can capture an electron from the conduction-band bottom, which frees 1.56 eV. The atoms then move, by 1.8 amu^½ Å in mass-weighted distance, and give 0.49 eV to phonons, so the emission peaks at 1.08 eV. Of that relaxation, 0.23 eV is the correction for the cell's size, mostly for the ions' polarisation beyond it. The motion and its forces are only those within the cell. By the forces that set off that motion, the phonons' mean energy is 56 meV, and so the Huang–Rhys factor is 8.7. That makes the band 0.39 eV wide at half its height in the cold, and 0.43 eV at 300 K. The two states' parabolas cross 0.60 eV up, which is the classical barrier to capture without light. Any error in HSE06's gap passes into these energies. Stiff modes rule the phonons' mean energy, so the Huang–Rhys factor is a lower bound. This isn't the light of a transition within Au's own d or f shells, which wasn't calculated. The electron is taken from its band's edge, though by this method it first traps itself in this crystal, by perhaps 0.25 eV, which would lower the zero-phonon line by as much. In our tests in GaN, this method's emission peaks were 0.15 to 0.9 eV too low.", "The energy at a charge of −2 turns on whether one of its orbitals shifts with a band edge from r²SCAN to HSE06, so neither that nor its levels are settled. Whether a charge more negative than −1 is stable isn't known, since that turns on an energy that this method can't give.", "These numbers aren't settled, and are only for information. With the Fermi level at the valence-band top, the formation energy came out at 6.66 eV at a charge of −2 and 10.44 eV at −3. Counted from the valence-band top, the runs put the level (−1/−2) at 2.71 eV.", "The charge 0 is stable by only 0.05 eV, which is within this method's error, so it may not be stable at all. Each charge's spin was chosen at a k-point that splits degenerate levels, and in PBEsol unless another came close there, so a higher one may be the true one. Only the nearest neighbours are listed, so longer bonds may be left out. HSE06 often makes so wide a gap too narrow, by a few tenths of an eV or, in the widest, by over 2 eV, so levels may lie further from one edge or both than is given, and one just inside the true gap may be missed. The edges' error also passes into the formation energies of charged states, and of those with a shallow or localised carrier."], "on_the_method": {"known_error": "This sort of defect wasn't checked systematically, but donors' levels deeper than 0.1 eV were 0.4 eV from measured ones on average, and anion vacancies' 0.6 eV; formation energies were 0.5 eV off for Schottky and Frenkel pairs, nearly all in halides, and a like calculation of neutral oxygen vacancies was 0.8 eV off."}}, "run_times": {"this_property": ["Our DFT code, r²SCAN single point (15 atoms, 45 k-points): 9 s on 4 vCPUs (Intel Xeon).", "Our DFT code, HSE06 single point with band energies (15 atoms, 45 k-points, bands at 1 k-point): 44 s on 16 vCPUs (AMD EPYC).", "Our DFT code, r²SCAN single point with band energies (15 atoms, 5×5×5 k-mesh, bands at 4 k-points): 12 s on 4 vCPUs (Intel Xeon).", "Our DFT code, r²SCAN DFPT Γ-point phonons, permittivity and Born charges with their ground state (15 atoms, 4×4×4 k-mesh, further k-points of its own for the field's response): 43 s on 16 vCPUs (AMD EPYC).", "pydefect, finite-size charge corrections, 26 runs: 2 to 4 s each on 4 vCPUs, summing to 68 s.", "Its runs, timed or not, include those on the perfect crystal, and any on an element, but not those behind its hull of competing phases."]}}